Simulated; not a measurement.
{"formula": "NiGa2CrO6", "space_group": "C2/c", "property": "lattice thermal conductivity", "of": {"temperature_K": 600}, "method": {"name": "the phonons' Boltzmann equation with three-phonon, four-phonon and isotope scattering but none by electrons or spins, and wave-like tunnelling between branches, on forces from r²SCAN+U", "program": "The DFT code, phono3py 4.13 and FourPhonon 1.3, with our own scripts for the force constants", "known_error": "In our test of r²SCAN near 300 K on 44 crystals that are bonded in three dimensions, it lay typically 13% above single crystals' measured values and 50% above polycrystals', and one in ten was off by a factor of 2. None of those was a metal or a magnet, or held hydrogen."}, "notes": ["The crystal is taken as perfectly ordered, and any mixing of its elements on one kind of site, as in a solid solution, would usually lower the conductivity, and greatly if their masses differ widely.", "The conductivity is a mean over directions, for the perfect lattice as it is at 0 K, whether or not that survives to this temperature.", "The force constants were fitted to the forces in 70 randomly displaced supercells, without the long-range forces of Born charges, which need a gap.", "The forces are those of the ferromagnetic state that was calculated, at 0 K. Heat that the spins carry is left out, and so is their scattering of phonons. That scattering would lower the lattice's part, above all where the spins are disordered.", "The strongest bonds set the cubic forces' share, which says little of a loosely held atom.", "The carriers' medians are weighted by the heat that each mode carries, and that of the free path needn't be the product of the other two. These medians follow whichever modes still carry the heat, so more scattering can raise them.", "Branches are counted from the lowest at each wavevector.", "The phonons' mesh has 350 wavevectors, and a listed mode's share of the heat is that of all its equivalent wavevectors together. The modes nearest Γ also stand for the longer waves that the mesh misses, so their shares, and those of the lowest frequencies, depend on the mesh.", "Tunnelling between branches is in the conductivity, and is left out of the shares of the heat and of the medians.", "An element's sites are numbered in the order in which the structure lists them.", "The heat capacity and the diffusivity too are the vibrations' alone.", "The supercells' electrons are smeared by 0.2 eV, which weakens any anomaly that comes from the Fermi surface.", "Wavevectors q are in the reciprocal axes of the conventional cell.", "The remaining notes are on the crystal's structure and ground state.", "r²SCAN+U can choose the wrong magnetic order, or give one to a crystal that really has none."], "caution": "Some of these results are doubtful; see the notes after them.", "values": {"conductivity_W_per_m_K": 8.2, "conductivity_by_axis_W_per_m_K": {"a": 6.9, "b": 7.1, "c": 11}, "isotopically_pure_conductivity_W_per_m_K": 8.3, "conductivity_in_100_nm_grains_W_per_m_K": 5.2, "conductivity_by_axis_within_one_100_nm_grain_W_per_m_K": {"a": 4.0, "b": 4.6, "c": 7.0}, "frequency_below_which_heat_is_carried_in_100_nm_grains_cm-1": {"50%": 88, "90%": 224}, "percent_of_heat_by_the_lowest_three_branches_in_100_nm_grains": 70, "lattice_thermal_diffusivity_mm2_per_s": 2.3, "isochoric_heat_capacity_MJ_per_m3_K": 3.63, "heat_carriers": {"median_free_path_nm": 53, "median_speed_km_per_s": 3.5, "median_lifetime_ps": 12, "percent_of_heat_capacity_that_carries_half_the_heat": 0.46}, "frequency_below_which_heat_is_carried_cm-1": {"50%": 71, "90%": 187}, "percent_of_heat_by_frequency_cm-1": {"0 to 25": 5, "25 to 50": 21, "50 to 75": 28, "75 to 100": 20, "100 to 125": 8, "125 to 150": 4, "150 to 175": 3, "175 to 200": 3, "200 to 225": 2, "225 to 250": 2, "over 250": 5}, "percent_of_heat_by_branch": {"1": 25, "2": 34, "3": 23, "4": 2, "5": 2, "6": 1, "7 to 60": 14}, "modes_that_carry_the_most_heat": [{"branch": 3, "at": "q = (1/5, 0, 0)", "equivalent_wavevectors": 2, "frequency_cm-1": 52, "speed_km_per_s": 7.1, "lifetime_ps": 34, "percent_of_heat": 3.9}, {"branch": 2, "at": "q = (0, 1/5, 0)", "equivalent_wavevectors": 2, "frequency_cm-1": 32, "speed_km_per_s": 4.1, "lifetime_ps": 71, "percent_of_heat": 3.0}, {"branch": 2, "at": "q = (1/5, 1/5, 0)", "equivalent_wavevectors": 4, "frequency_cm-1": 39, "speed_km_per_s": 3.8, "lifetime_ps": 46, "percent_of_heat": 2.8}, {"branch": 2, "at": "q = (0, 0, 1/7)", "equivalent_wavevectors": 2, "frequency_cm-1": 38, "speed_km_per_s": 4.0, "lifetime_ps": 51, "percent_of_heat": 2.7}, {"branch": 3, "at": "q = (0, 0, 1/7)", "equivalent_wavevectors": 2, "frequency_cm-1": 72, "speed_km_per_s": 7.5, "lifetime_ps": 14, "percent_of_heat": 2.5}, {"branch": 2, "at": "q = (1/5, 0, 0)", "equivalent_wavevectors": 2, "frequency_cm-1": 24, "speed_km_per_s": 3.2, "lifetime_ps": 95, "percent_of_heat": 2.3}, {"branch": 3, "at": "q = (0, 1/5, 1/7)", "equivalent_wavevectors": 4, "frequency_cm-1": 88, "speed_km_per_s": 6.7, "lifetime_ps": 10, "percent_of_heat": 2.2}, {"branch": 1, "at": "q = (1/5, 1/5, 0)", "equivalent_wavevectors": 4, "frequency_cm-1": 36, "speed_km_per_s": 4.0, "lifetime_ps": 31, "percent_of_heat": 2.1}], "heat_capacity_weighted_anharmonic_linewidth_percent_of_frequency": 2.1, "cubic_forces_at_classical_thermal_displacements_percent_of_harmonic": 22, "four_phonon_percent_of_heat_carrying_phonons_scattering": 6, "tunnelling_percent_of_conductivity": 7}, "structure": {"cell": {"a": 9.421, "b": 8.807, "c": 5.117, "beta": 98.77}, "sites": [["Ni", "4e", 0, 0.0847, 0.25], ["Ga", "8f", 0.1889, 0.4047, 0.301], ["Cr", "4e", 0, 0.7371, 0.25], ["O", "8f", 0.1058, 0.2519, 0.088], ["O", "8f", 0.1135, 0.0968, 0.6286], ["O", "8f", 0.1306, 0.4139, 0.6313]], "relaxed_in": "r²SCAN+U (U = 2.4 eV on Ni and 1 eV on Cr)", "starting_structure": "a calculated one from the Alexandria database"}, "ground_state": {"method": "r²SCAN+U", "program": "dft", "energy_above_hull_meV_per_atom": 70, "magnetic_order": "ferromagnetic", "kind_of_order_is_decided_in_this_method": false}, "notes_on_the_results": {"notes": ["In r²SCAN+U the crystal has no gap, or one of under 0.1 eV. Heat that electrons carry, which is most of a good metal's, is left out, and so is their scattering of phonons. In our test, InAs, InSb and black phosphorus, whose calculated gaps are under 0.1 eV, came within 13% of their measured conductivities. Cu, TiC and θ-TaN came within 15% of the lattice's part in published calculations that have that scattering, but W was 4 times as high. Al was about 2 to 3.5 times as high as published even without it. TiN, HfN, TaC and NbC, which were checked for their high values, were 4 to 9 times as high as published lattice parts.", "The conductivity would be 6% higher without four-phonon scattering, and unchanged in the relaxation-time approximation.", "Our own correction for the longest sound waves, which phono3py's mesh samples poorly, gives 17% of the conductivity.", "The grains' walls are taken to scatter every phonon. The conductivity in grains includes 0.55 W/(m K) of tunnelling, which was calculated again with the walls' scattering added to the modes' widths. The values by axis within one grain include tunnelling.", "Tunnelling isn't calculated again for the mean values without four-phonon scattering and with one isotope of each element, but is held at 0.55 W/(m K).", "By the fitted force constants, the lowest optical mode at Γ is 114 cm⁻¹, with 68% of its kinetic energy on Ga, 14% on O and 13% on Cr; and the lowest mode of the waves that double the cell, at the zone-boundary point q = (1, 0, 0), is 79 cm⁻¹, moving the atoms mostly along c, with 38% of its kinetic energy on Ga, 28% on O (13% on O1), 18% on Ni and 15% on Cr. A mode can be low because its atoms are heavy, so these shares needn't show which atom is held most loosely.", "A separate calculation of its harmonic spectrum, by frozen waves, found no imaginary mode at its own wavevectors.", "The remaining notes are on the crystal's structure and ground state.", "The magnetic order is undecided, since the lowest states are too close to rank with confidence.", "The gap depends on the order: in r²SCAN+U and on the same k-points, another state, with opposed spins and no net moment, has a gap of 0.20 eV.", "The crystal comes out as a metal with its U, which suits insulators: a U favours moments, and an order of charges or orbitals that would open a gap can be missed."]}, "run_times": {"this_property": ["Drawing of randomly displaced supercells: 3 s on 4 vCPUs (AMD EPYC).", "r²SCAN+U single point, 74 runs (spin-polarised): from 67 s (60 atoms, 36 k-points) to 10 min (100 atoms, 32 k-points) on 16 vCPUs, summing to 5.6 h.", "phono3py and FourPhonon, phonon Boltzmann transport with three-phonon scattering and randomly sampled four-phonon processes, after a fit of force constants to given forces (20 atoms, 350 three-phonon q-points): 5.0 min on 16 vCPUs (AMD EPYC).", "Together these used 91 vCPU-hours."]}}